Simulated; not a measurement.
{"formula": "Y4Ir2In5", "space_group": "P2/m", "property": "plasma frequency and Fermi velocity", "method": {"name": "r²SCAN", "program": "The DFT code and BoltzTraP2 26.3.1", "known_error": "In our tests on 28 metals, its plasma frequencies missed the measured ones by 13% in the median and were mostly too high, most of all in the magnets Fe and FeSn, at 1.7 and 2.6 times the measured."}, "notes": ["BoltzTraP2 interpolated the bands from 12275 irreducible k-points. The sums over the Fermi surface are at 300 K, without spin–orbit coupling. The plasma frequency is Drude's, unscreened. All electrons are taken to have one mean free path λ, which isn't calculated. Correlations that make electrons heavier are left out."], "values": {"plasma_frequency_eV": 3.95, "rms_fermi_velocity_1e5_m_per_s": 4.97, "resistivity_times_mean_free_path_1e-16_ohm_m2": 17.1, "lowest_plasma_frequency_eV": 3.12, "highest_plasma_frequency_eV": 4.92, "resistivity_times_mean_free_path_along_best_axis_1e-16_ohm_m2": 12.2, "resistivity_times_mean_free_path_along_worst_axis_1e-16_ohm_m2": 24.2}, "structure": {"cell": {"a": 7.671, "b": 3.627, "c": 9.631, "beta": 94.22}, "sites": [["Y", "2m", 0.282, 0, 0.5552], ["Y", "2m", 0.3277, 0, 0.1472], ["Ir", "2n", 0.4248, 0.5, 0.3581], ["In", "1b", 0, 0.5, 0], ["In", "2n", 0.0494, 0.5, 0.3222], ["In", "2n", 0.3219, 0.5, 0.846]], "relaxed_in": "r²SCAN", "starting_structure": "a calculated one from the Alexandria database"}, "ground_state": {"method": "r²SCAN", "program": "dft", "energy_above_hull_meV_per_atom": 60, "magnetic_order": "none"}, "notes_on_the_results": {"notes": ["The plasma frequency is 4.92 eV along b, 3.58 at 23° from [101] and 3.12 at 10° from [10−1], with a root mean square of 3.95. On their own k-mesh, these sums have 0.59 states per eV and atom at the Fermi level.", "The resistivity times λ is 12.2 × 10⁻¹⁶ Ω m² along b, 19.3 at 20° from the normal to the bc plane and 24.2 at 20° from c, with a harmonic mean of 17.1."]}, "run_times": {"this_property": ["r²SCAN single point with band energies, 20 runs (11 atoms, 160 k-points): from 11 s (bands at 80 k-points) to 1.9 min (bands at 1,535 k-points) on 16 vCPUs, summing to 16 min.", "BoltzTraP2, band interpolation and Boltzmann transport, 4 runs (11 atoms, 9 bands): from 4 s (80 irreducible k-points) to 18 s (1,586 irreducible k-points) on 4 vCPUs (AMD EPYC), summing to 33 s.", "BoltzTraP2, band interpolation and Boltzmann transport, 2 runs (11 atoms, 9 bands): 48 s (4,394 irreducible k-points) and 8.0 min (12,275 irreducible k-points) on 32 vCPUs (Intel Xeon).", "Together these used 8.9 vCPU-hours."]}}